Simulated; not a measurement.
{"formula": "Rh6Zn5In", "space_group": "Immm", "property": "orbital make-up of the electronic states", "method": {"name": "r²SCAN, with Löwdin's projections of the states", "program": "our DFT code", "known_error": "In our tests on 61 crystals, our DFT code and VASP agreed within 0.05 eV on a centre and 1 point on a share nine times in ten, but another choice of orbitals often changes a share by 10 to 60% of itself, and typically moves a centre by 0.1 eV, or by 0.3 for an early metal's d and 0.7 for a metal's p."}, "notes": ["Our DFT code projects the states on free atoms' orbitals, made orthogonal by Löwdin's method, and our own script averages over energy, so counts and shares are approximate.", "A shell's centre is the mean energy of the middle 80% of its filled states, over all its element's atoms, and its marks are the means around their 10% and 90% points. Its count includes its share of the bonds, so a formally empty shell has one too.", "In our tests against measurement (in arXiv:1505.05245 and arXiv:2007.11150), r²SCAN put the d states of Zn and Cd 1.6 to 3.2 eV too high.", "Energies are from the Fermi level, and states are counted down to −12 eV, or −17 for Zn 3d, In 5s and In 5p. A shell may have gaps between its marks, so its centre is a mean and needn't be a level. Weight in a distant band can pull a mark far out, and the centre too.", "Densities of states are of both spins, and are converged to about 5%, except beside narrow peaks and in dips. Those at the Fermi level are averaged over about 0.1 eV, so beside a steep edge they take in its tail.", "The rest of the states lies in shells that aren't named, such as most elements' outer s, or in no orbital, as between the atoms. Most metals' empty p shells aren't projected on, so their neighbours' counts and shares take in part of that weight.", "These states are calculated without spin–orbit coupling, which would split In 5p."], "values": {"filled_shells": {"Rh 4d": {"electrons_per_atom": 8.7, "centre_eV": -1.95, "lower_mark_eV": -4.5, "upper_mark_eV": -0.5}, "Zn 3d": {"electrons_per_atom": 10.0, "centre_eV": -6.73, "lower_mark_eV": -7.1, "upper_mark_eV": -5.9}, "In 5s": {"electrons_per_atom": 1.2, "centre_eV": -6.5, "lower_mark_eV": -8.5, "upper_mark_eV": -2.6}, "In 5p": {"electrons_per_atom": 2.4, "centre_eV": -3.74, "lower_mark_eV": -6.8, "upper_mark_eV": -1.0}}, "states_at_the_fermi_level_per_eV_per_atom": 0.42, "mean_states_per_eV_per_atom_in_ranges_from_the_fermi_level": {"−1.5 to 0 eV": 1.29, "−0.3 to 0 eV": 0.54, "0 to 0.3 eV": 0.37, "0 to 1.5 eV": 0.23}, "shares_at_the_fermi_level_percent": {"Rh 4d": 75, "In 5p": 4, "Zn 3d": 2, "In 5s": 1, "the rest": 17}, "states_at_the_fermi_level_per_eV_per_atom_of_its_element": {"Rh 4d": 0.63, "Zn 3d": 0.02, "In 5s": 0.052, "In 5p": 0.21}}, "structure": {"cell": {"a": 4.277, "b": 6.057, "c": 12.816}, "sites": [["Rh", "4g", 0, 0.238, 0], ["Rh", "8l", 0, 0.2561, 0.3297], ["Zn", "2b", 0, 0.5, 0.5], ["Zn", "4i", 0, 0, 0.1681], ["Zn", "4j", 0.5, 0, 0.335], ["In", "2c", 0.5, 0.5, 0]], "relaxed_in": "r²SCAN", "starting_structure": "a calculated one from the Alexandria database"}, "ground_state": {"method": "r²SCAN", "program": "our DFT code", "energy_above_hull_meV_per_atom": 4, "magnetic_order": "none"}, "notes_on_the_results": {"notes": ["Within 1.5 eV of the Fermi level the density of states, per eV and atom and averaged over about 0.1 eV, is highest (1.98) at −0.70 eV. It stays above half of that from −1.93 to −0.33 eV, which reaches beyond those 1.5 eV. Within 1.5 eV of the Fermi level it is lowest (0.14) at +0.85 eV."]}, "run_times": {"this_property": ["Our DFT code, r²SCAN single point with density of states (12 atoms, 9×9×9 k-mesh, 16×16×16 k-mesh for the density of states): 69 s on 16 vCPUs (AMD EPYC)."]}}